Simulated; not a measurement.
{"formula": "ScCu4P2", "space_group": "R-3m", "property": "relaxed structure and formation energy", "method": {"name": "r²SCAN", "program": "dft", "known_error": "On compounds other than oxides and halides in our tests, it missed measured formation enthalpies by 0.06 eV per atom and volumes by 1.6% on average. Its competing phases and elements may have used any of our builds. Put on one zero, their energies agreed within 0.13 meV per atom in nine of ten, but about one magnetic run in fifty ended in another state."}, "notes": ["A learned potential took the relaxation's first steps, and DFT finished it. No distortion of lower symmetry was looked for, except any that an order of spins or orbitals brings, so the crystal may be unstable against one.", "The hull is built from a list of measured and predicted phases of these elements, in the same method. Most of those were relaxed by a learned potential and then loosely by DFT, which in a few left the potential's cell as it was.", "In our tests the cohesive energies of 22 transition metals missed by 0.4 eV per atom on average, and a compound carries its elements' errors in proportion.", "The states at the Fermi level are averaged over about 0.1 eV.", "A label such as Cu1 counts that element's sites, in the structure's order.", "The formation energy is relative to hcp Sc (ferromagnetic in r²SCAN, unlike the real metal; the moments lower that metal by about 40 meV per Sc atom), fcc Cu and black P (measured enthalpies usually start from red P or else from white P, which lies higher)."], "structure": {"cell": {"a": 3.923, "c": 21.097}, "sites": [["Sc", "3a", 0, 0, 0], ["Cu", "6c", 0, 0, 0.1474], ["Cu", "6c", 0, 0, 0.4288], ["P", "6c", 0, 0, 0.2586]], "relaxed_in": "r²SCAN", "before_relaxation": {"source": "a calculated one from the Alexandria database", "space_group": "R-3m", "cell": {"a": 3.957, "c": 21.152}, "sites": [["Sc", "3a", 0, 0, 0], ["Cu", "6c", 0, 0, 0.1462], ["Cu", "6c", 0, 0, 0.4256], ["P", "6c", 0, 0, 0.2583]]}}, "values": {"formation_energy_eV_per_atom": -0.49, "energy_above_hull_meV_per_atom": 62, "cohesive_energy_eV_per_atom": 4.26, "band_gap_eV": 0.0, "states_at_fermi_level_per_eV_per_atom": 0.18, "unenhanced_sommerfeld_coefficient_mJ_per_K2_per_mol_of_atoms": 0.41, "density_g_per_cm3": 6.4, "volume_Å3_per_atom": 13.39, "magnetic_order": "none", "dimensions_of_bonding": 3, "is_polar": false, "nearest_neighbours_Å": {"Cu–P": 2.31, "Sc–P": 2.76}, "neighbours": {"Sc": "6 P at 2.76 Å and 8 Cu (6 at 3.03 and 2 at 3.11 Å) [ScP₆ octahedron]", "Cu1": "4 P (1 at 2.35 and 3 at 2.74 Å), 6 Cu (3 at 2.41 and 3 at 2.52 Å) and 1 Sc at 3.11 Å [3 more Cu at 2.96 Å]", "Cu2": "3 P at 2.31 Å, 3 Cu at 2.52 Å and 3 Sc at 3.03 Å [4 more Cu at 2.96 to 3.00 Å]", "P": "7 Cu (3 at 2.31, 1 at 2.35 and 3 at 2.74 Å) and 3 Sc at 2.76 Å"}, "shortest_distances_of_other_pairs_Å": {"Sc–Sc": 3.92}, "lowest_mixture_of_other_formulas": [{"formula": "ScCu2P2", "space_group": "P-3m1", "share_of_atoms": 0.714, "formation_energy_eV_per_atom": -0.772, "structure_is_from": "Alexandria"}, {"formula": "Cu", "share_of_atoms": 0.286}], "energy_above_that_mixture_meV_per_atom": 62}, "notes_on_the_results": {"notes": ["Through its 6 P, Sc shares faces with 2 Cu, edges with 6 Sc and 6 Cu, and corners with 24 Cu. Through its 4 P, Cu1 shares a face with 1 Sc, edges with 6 Cu, and corners with 9 Sc and 12 Cu (Cu–P–Cu 79 to 135°). Through its 3 P, Cu2 shares edges with 3 Sc and 3 Cu, and corners with 3 Sc and 12 Cu (Cu–P–Cu 79 to 135°).", "Another structure of this formula, one from Alexandria in space group P4_2/mnm, lies 54 meV per atom below the crystal. That structure has a formation energy of −0.543 eV per atom and 13.3 Å³ per atom, and is listed with 14 atoms in its primitive cell. On its own mesh of k-points, that structure's gap is zero in r²SCAN.", "No lower state came from starting with parallel spins."]}, "run_times": {"relaxation_and_ground_state": ["The learned potential PET-MAD, first guess at the structure, which DFT may not use (7 atoms): 9 s on 4 vCPUs (Intel Xeon).", "r²SCAN single point, 5 runs (7 atoms): from 11 s (108 k-points, spin-polarised) to 24 s (1,323 k-points) on 4 vCPUs (Intel Xeon), summing to 82 s.", "r²SCAN relaxation (7 atoms, 400 k-points, 7 steps): 29 s on 4 vCPUs (Intel Xeon).", "r²SCAN single point with band energies (7 atoms, 500 k-points, bands at 266 k-points): 24 s on 4 vCPUs (Intel Xeon).", "Together these used 9.6 vCPU-minutes."]}}